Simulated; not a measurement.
{"formula": "C2H12O4S", "space_group": "P2_1/c", "property": "effective masses", "method": {"name": "r²SCAN+rVV10 without spin–orbit coupling or phonons, as the bare bands' conductivity masses, averaged over each edge's carriers at 300 K", "program": "The DFT code and BoltzTraP2 26.3.1"}, "notes": ["A carrier's mass is the harmonic mean over directions.", "The distance to the next band is the least at one k-point, among the states within 0.1 eV of the edge.", "A density-of-states mass gives the effective density of states at 300 K, and can lie under the conductivity mass where a band isn't parabolic.", "Values are capped at 50 mₑ. A heavier mass is only rough, and the interpolation's noise can make it far too light.", "Coordinates of k are in the reciprocal axes of the conventional cell.", "The remaining notes are on the crystal's structure and ground state.", "In a crystal of molecules, the gap in r²SCAN+rVV10 was typically 35 to 45% narrower than by G₀W₀ in our tests."], "structure": {"cell": {"a": 9.753, "b": 6.903, "c": 9.69, "beta": 99.69}, "sites": [["C", "4e", 0.2162, 0.1176, 0.1237], ["C", "4e", 0.2507, 0.0272, 0.5165], ["H", "4e", 0.0684, 0.6687, 0.2354], ["H", "4e", 0.1124, 0.4956, 0.3386], ["H", "4e", 0.1455, 0.4999, 0.6388], ["H", "4e", 0.203, 0.6, 0.9613], ["H", "4e", 0.2707, 0.1717, 0.2238], ["H", "4e", 0.2902, 0.0715, 0.0574], ["H", "4e", 0.3029, 0.5136, 0.1209], ["H", "4e", 0.3082, 0.6779, 0.329], ["H", "4e", 0.3226, 0.0987, 0.458], ["H", "4e", 0.4446, 0.7407, 0.2681], ["H", "4e", 0.4572, 0.0522, 0.861], ["H", "4e", 0.4768, 0.7104, 0.5337], ["O", "4e", 0.0595, 0.2306, 0.8903], ["O", "4e", 0.1389, 0.6265, 0.314], ["O", "4e", 0.4107, 0.688, 0.3511], ["O", "4e", 0.4799, 0.1915, 0.8685], ["S", "4e", 0.1129, 0.1901, 0.5365]], "relaxed_in": "r²SCAN+rVV10", "starting_structure": "a measured one, of the deuterated compound, from the Crystallography Open Database"}, "values": {"electron_mass_mₑ": 3.9, "electron_masses_by_direction_mₑ": {"along c": 2.6, "along b": 2.6, "normal to the bc plane": "over 50"}, "electron_density_of_states_mass_mₑ": 6.9, "effective_density_of_conduction_states_at_300_K_per_cm3": 4.5e+20, "conduction_bottom_at": "near k = (0.46, 0.4, 0)", "distance_to_the_next_conduction_band_eV": 0.0, "hole_mass_mₑ": 10, "hole_masses_by_direction_mₑ": {"along b": 7.2, "along c": 10, "normal to the bc plane": 18}, "hole_density_of_states_mass_mₑ": 8.3, "effective_density_of_valence_states_at_300_K_per_cm3": 6e+20, "valence_top_at": "Γ", "distance_to_the_next_valence_band_eV": 0.0}, "ground_state": {"method": "r²SCAN+rVV10", "program": "dft", "energy_above_hull_meV_per_atom": 80, "magnetic_order": "none"}, "notes_on_the_results": {"notes": ["Electrons, whose edge lies at a point near k = (0.46, 0.4, 0): 2.63 mₑ along c, 2.63 along b and 130 normal to the bc plane, with a harmonic mean of 3.90. Their density-of-states mass, with all bands and valleys, is 6.88 mₑ. At the edge's own wavevector, the next band lies 0.04 eV higher. Among the states within 0.1 eV of the edge, that vertical distance falls to zero.", "The remaining notes are on the crystal's structure and ground state.", "Its volume ends 9% smaller than in the measured structure from which it began. The calculation leaves out thermal and zero-point expansion."], "on_the_method": {"known_error": "We have no test on crystals of molecules or on bands as narrow as its electrons' and holes', whose masses depend strongly on the functional, and whose real carriers often hop as small polarons."}}, "run_times": {"this_property": ["r²SCAN+rVV10 single point with band energies, 6 runs (76 atoms, 18 k-points): from 7 s (bands at 1 k-point) to 53 s (bands at 320 k-points) on 16 vCPUs, summing to 3.5 min.", "BoltzTraP2, band interpolation and Boltzmann transport (76 atoms, 8 bands, 331 irreducible k-points): 3 s on 4 vCPUs (AMD EPYC).", "Together these used 56 vCPU-minutes."]}}